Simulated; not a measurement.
{"material": "amorphous Al₂Sn₂O₇ on monolayer WSe₂", "family": "amorphous insulators on monolayer channels", "design": {"channel": "WSe2", "host": "Sn", "guest": "Al", "share": 0.5, "nitrogen": 0}, "what": "one cell of amorphous Al₂Sn₂O₇", "formula": "Al22Sn22O77", "method": "Quenched from the melt with the learned potential PET-MAD, which also gave the vibrations, and relaxed with its cell in r²SCAN (our DFT code). The gap with vibrations is from one snapshot, so its difference from the gap at rest is noisy. A gap is at Γ. It passes over one filled level for every 20 anions, and up to as many empty ones that are spread over fewer than ten atoms. The optical permittivity is from r²SCAN in VASP.", "check_against_measurements": {"summary": "This method failed its check, against 20 barriers for holes by photoemission on MoS₂ and WS₂ of one or more layers. A change of insulator was 1.31 eV off (root mean square), where 0.5 was allowed and predicting no change gives 1.28. The values were 1.0 eV off, and the worst, one each of TiO₂ and ZnO, 2.5 eV. Three changes of channel on silica were 0.95 eV off, against 0.57. Six conduction edges by internal photoemission were from 0.4 eV too low to 1.4 eV too high. These figures are from before hydrogen was tethered to the anions in the melt. The channel's gap, which the barrier for electrons subtracts, is unchecked, as are the density, the permittivity and the bonds.", "properties": {}}, "caveats": ["By our own rule, a cell is partly crystallised if its cations' strongest Bragg peak is over half a perfect crystal's. Glassy ones have 0.15 to 0.4 of it, and some lie between.", "The hybrid's gaps of these glasses can miss those of real films by about 2 eV either way. Silica's is 9.9 eV against a measured 8.9 (Afanas'ev and Stesmans, 2000)."], "quench_ps": 14.1, "partly_crystallised": false, "density_g_cm3": 4.66, "optical_permittivity_zz": 3.33, "gap_ev": {"r2scan": 2.077, "hse06": 3.131, "dielectric_dependent_pbe0": 4.363, "dielectric_dependent_pbe0_with_vibrations": 4.138}, "cations": {"Al": {"anions_around": 4.636, "median_bond_angstrom": 1.809}, "Sn": {"anions_around": 5.455, "median_bond_angstrom": 2.047}}, "largest_force_left_ev_angstrom": 0.055, "structure_from_learned_potential": {"lattice_angstrom": [[11.66, 0.0, 0.0], [0.0, 11.66, 0.0], [0.0, 0.0, 11.66]], "sites_fractional": [["O", 0.2215, 0.8953, 0.3744], ["O", 0.2454, 0.5852, 0.0009], ["O", 0.1312, 0.4455, 0.5651], ["O", 0.6232, 0.2903, 0.7723], ["Al", 0.8796, 0.8947, 0.0808], ["O", 0.4976, 0.8987, 0.5055], ["Al", 0.9665, 0.3837, 0.4635], ["O", 0.3414, 0.9195, 0.0535], ["Al", 0.3513, 0.6728, 0.4793], ["O", 0.6873, 0.6397, 0.553], ["O", 0.6446, 0.7586, 0.3665], ["O", 0.7375, 0.9423, 0.0796], ["Sn", 0.646, 0.6282, 0.9279], ["O", 0.8253, 0.3639, 0.3952], ["Al", 0.5334, 0.1998, 0.1561], ["O", 0.4144, 0.757, 0.3621], ["Al", 0.5809, 0.768, 0.5104], ["Al", 0.5376, 0.9424, 0.6464], ["Al", 0.1549, 0.2797, 0.5625], ["Al", 0.8444, 0.3077, 0.2561], ["Sn", 0.9067, 0.7375, 0.8692], ["O", 0.9813, 0.2692, 0.2182], ["Sn", 0.6951, 0.3542, 0.0235], ["Sn", 0.2342, 0.9198, 0.2003], ["O", 0.8626, 0.626, 0.7393], ["Al", 0.2818, 0.8529, 0.7038], ["Sn", 0.0154, 0.1123, 0.2499], ["O", 0.0521, 0.7185, 0.6161], ["Al", 0.4665, 0.9892, 0.1315], ["O", 0.3402, 0.5141, 0.4993], ["O", 0.4412, 0.2665, 0.2824], ["Sn", 0.3079, 0.4446, 0.6549], ["O", 0.8345, 0.5758, 0.975], ["O", 0.5884, 0.464, 0.9356], ["O", 0.6365, 0.4328, 0.5643], ["O", 0.8073, 0.6064, 0.3288], ["Sn", 0.1593, 0.4802, 0.0971], ["Al", 0.7561, 0.7277, 0.6689], ["O", 0.6462, 0.835, 0.6372], ["O", 0.0449, 0.6264, 0.8675], ["O", 0.1702, 0.1283, 0.5849], ["O", 0.1646, 0.0725, 0.1935], ["Sn", 0.7605, 0.5095, 0.4695], ["Sn", 0.6057, 0.1279, 0.8605], ["O", 0.8571, 0.8403, 0.7407], ["O", 0.4879, 0.5501, 0.265], ["O", 0.7736, 0.1739, 0.2724], ["O", 0.0522, 0.9317, 0.5592], ["O", 0.541, 0.9754, 0.9473], ["O", 0.0506, 0.3888, 0.0149], ["O", 0.4626, 0.4757, 0.7286], ["Al", 0.3325, 0.225, 0.9889], ["Sn", 0.1715, 0.13, 0.7619], ["O", 0.8743, 0.7686, 0.1801], ["O", 0.9578, 0.0821, 0.4078], ["O", 0.6157, 0.1561, 0.4601], ["O", 0.6417, 0.1921, 0.0207], ["O", 0.7645, 0.0864, 0.8275], ["O", 0.2735, 0.7625, 0.8326], ["O", 0.9697, 0.8459, 0.9774], ["Sn", 0.536, 0.7101, 0.2412], ["Sn", 0.1939, 0.4822, 0.4022], ["O", 0.4146, 0.1366, 0.0843], ["O", 0.563, 0.35, 0.1372], ["Sn", 0.7801, 0.1043, 0.4474], ["O", 0.307, 0.3567, 0.0704], ["Al", 0.1997, 0.635, 0.8698], ["O", 0.6621, 0.6342, 0.1158], ["O", 0.0105, 0.2558, 0.5248], ["O", 0.739, 0.7741, 0.9336], ["O", 0.4809, 0.6625, 0.5642], ["O", 0.7829, 0.2151, 0.6014], ["O", 0.2145, 0.5578, 0.7404], ["O", 0.3887, 0.9656, 0.2595], ["O", 0.6418, 0.6301, 0.7576], ["O", 0.5463, 0.8475, 0.1414], ["Al", 0.5696, 0.5603, 0.6395], ["Sn", 0.1253, 0.7953, 0.4772], ["Al", 0.9219, 0.8791, 0.6127], ["Sn", 0.819, 0.7901, 0.3613], ["O", 0.2353, 0.2969, 0.6949], ["O", 0.8189, 0.338, 0.9151], ["O", 0.1423, 0.7932, 0.1497], ["Al", 0.3787, 0.922, 0.4077], ["Sn", 0.8289, 0.5862, 0.1546], ["O", 0.2417, 0.3054, 0.4354], ["Al", 0.739, 0.0352, 0.2047], ["O", 0.4461, 0.2947, 0.5722], ["O", 0.911, 0.4997, 0.546], ["Al", 0.0244, 0.0893, 0.5543], ["O", 0.8557, 0.0195, 0.5889], ["O", 0.9984, 0.1199, 0.7181], ["O", 0.0406, 0.447, 0.3505], ["Al", 0.0296, 0.7277, 0.2131], ["Sn", 0.024, 0.5607, 0.6709], ["O", 0.0106, 0.5881, 0.1564], ["Al", 0.6317, 0.8597, 0.0087], ["O", 0.5218, 0.748, 0.9491], ["O", 0.5607, 0.084, 0.6955], ["Sn", 0.4129, 0.4171, 0.1957], ["O", 0.2817, 0.7897, 0.568], ["O", 0.7919, 0.4127, 0.1579], ["O", 0.3589, 0.0581, 0.471], ["O", 0.9983, 0.7757, 0.3543], ["Sn", 0.6117, 0.2525, 0.6037], ["O", 0.5875, 0.0664, 0.1992], ["O", 0.2562, 0.4857, 0.2398], ["O", 0.2196, 0.97, 0.7674], ["Al", 0.5146, 0.3763, 0.8308], ["O", 0.4291, 0.8867, 0.7388], ["Sn", 0.9429, 0.451, 0.9032], ["Al", 0.8455, 0.1215, 0.711], ["O", 0.9067, 0.0142, 0.1672], ["O", 0.2145, 0.173, 0.9164], ["O", 0.2059, 0.6555, 0.4094], ["Sn", 0.3884, 0.212, 0.4355], ["O", 0.8412, 0.7845, 0.5286], ["O", 0.4433, 0.2597, 0.8896], ["O", 0.9999, 0.415, 0.7533], ["O", 0.7637, 0.9576, 0.3413], ["Sn", 0.3986, 0.8594, 0.9071]]}, "structure_after_r2scan": {"lattice_angstrom": [[11.785, 0.287, 0.039], [0.287, 11.558, 0.036], [0.039, 0.036, 11.615]], "sites_fractional": [["O", 0.2188, 0.9029, 0.3762], ["O", 0.2411, 0.5845, 0.9982], ["O", 0.1299, 0.4458, 0.5603], ["O", 0.6272, 0.2901, 0.7801], ["Al", 0.8734, 0.8938, 0.0815], ["O", 0.4928, 0.9025, 0.5078], ["Al", 0.9792, 0.389, 0.4563], ["O", 0.3411, 0.92, 0.053], ["Al", 0.3525, 0.6738, 0.4823], ["O", 0.6864, 0.6397, 0.5558], ["O", 0.6425, 0.7594, 0.3679], ["O", 0.7318, 0.9431, 0.0806], ["Sn", 0.6539, 0.6275, 0.9295], ["O", 0.8346, 0.3662, 0.3975], ["Al", 0.5308, 0.2013, 0.1521], ["O", 0.4139, 0.7599, 0.3652], ["Al", 0.5782, 0.7686, 0.5131], ["Al", 0.5323, 0.9473, 0.6478], ["Al", 0.1661, 0.2758, 0.5582], ["Al", 0.8362, 0.3046, 0.2605], ["Sn", 0.9085, 0.737, 0.8677], ["O", 0.9705, 0.2636, 0.2158], ["Sn", 0.6982, 0.3479, 0.0258], ["Sn", 0.2342, 0.9155, 0.2], ["O", 0.8636, 0.6243, 0.7399], ["Al", 0.28, 0.8531, 0.7061], ["Sn", 0.0072, 0.1048, 0.249], ["O", 0.0451, 0.7228, 0.6101], ["Al", 0.4622, 0.9917, 0.1339], ["O", 0.3444, 0.5153, 0.5003], ["O", 0.4453, 0.2732, 0.2789], ["Sn", 0.3208, 0.4334, 0.6521], ["O", 0.8417, 0.5719, 0.9755], ["O", 0.5959, 0.4656, 0.9378], ["O", 0.6398, 0.4333, 0.5679], ["O", 0.8101, 0.6046, 0.331], ["Sn", 0.1582, 0.4823, 0.0975], ["Al", 0.7563, 0.7285, 0.669], ["O", 0.6402, 0.8348, 0.6413], ["O", 0.0538, 0.6361, 0.8498], ["O", 0.1726, 0.122, 0.5887], ["O", 0.1524, 0.0655, 0.1824], ["Sn", 0.7656, 0.5087, 0.4757], ["Sn", 0.6058, 0.1242, 0.863], ["O", 0.857, 0.8406, 0.7398], ["O", 0.4866, 0.5548, 0.2545], ["O", 0.761, 0.1763, 0.2765], ["O", 0.0455, 0.9347, 0.5553], ["O", 0.5397, 0.9754, 0.944], ["O", 0.0557, 0.387, 0.0175], ["O", 0.4669, 0.4787, 0.732], ["Al", 0.3313, 0.2282, 0.9847], ["Sn", 0.1648, 0.1267, 0.7627], ["O", 0.871, 0.7683, 0.1827], ["O", 0.9493, 0.0852, 0.4101], ["O", 0.6043, 0.1657, 0.4638], ["O", 0.6446, 0.1866, 0.0234], ["O", 0.764, 0.0807, 0.8285], ["O", 0.2871, 0.7555, 0.8305], ["O", 0.9665, 0.8403, 0.9813], ["Sn", 0.5361, 0.7131, 0.2431], ["Sn", 0.2011, 0.4839, 0.4031], ["O", 0.4143, 0.1389, 0.082], ["O", 0.5584, 0.351, 0.1284], ["Sn", 0.7729, 0.1004, 0.4495], ["O", 0.3045, 0.3585, 0.0696], ["Al", 0.2057, 0.6332, 0.8622], ["O", 0.6679, 0.638, 0.1167], ["O", 0.0247, 0.2561, 0.5137], ["O", 0.7398, 0.774, 0.9323], ["O", 0.4809, 0.6646, 0.5671], ["O", 0.7793, 0.2113, 0.598], ["O", 0.2224, 0.5518, 0.7346], ["O", 0.3827, 0.9669, 0.2591], ["O", 0.6449, 0.6279, 0.7601], ["O", 0.5456, 0.85, 0.1422], ["Al", 0.5713, 0.5623, 0.6446], ["Sn", 0.1254, 0.7988, 0.4746], ["Al", 0.9238, 0.8694, 0.6092], ["Sn", 0.8161, 0.7874, 0.3625], ["O", 0.2388, 0.2925, 0.6931], ["O", 0.8257, 0.327, 0.9216], ["O", 0.1454, 0.7879, 0.1572], ["Al", 0.3747, 0.9272, 0.409], ["Sn", 0.8319, 0.5843, 0.1563], ["O", 0.2581, 0.3077, 0.4384], ["Al", 0.7313, 0.0364, 0.2062], ["O", 0.4468, 0.3021, 0.5789], ["O", 0.917, 0.5012, 0.5452], ["Al", 0.0287, 0.0945, 0.5501], ["O", 0.8383, 0.0067, 0.588], ["O", 0.9908, 0.118, 0.7094], ["O", 0.0538, 0.4468, 0.3418], ["Al", 0.0277, 0.7297, 0.2128], ["Sn", 0.0289, 0.5614, 0.6717], ["O", 0.0111, 0.5901, 0.1544], ["Al", 0.6314, 0.8597, 0.0102], ["O", 0.5256, 0.7479, 0.9516], ["O", 0.5598, 0.0883, 0.6967], ["Sn", 0.4116, 0.4237, 0.1888], ["O", 0.278, 0.7909, 0.5702], ["O", 0.7851, 0.4126, 0.1611], ["O", 0.3549, 0.0682, 0.4658], ["O", 0.9962, 0.7795, 0.3543], ["Sn", 0.6124, 0.2585, 0.6111], ["O", 0.5804, 0.0664, 0.2038], ["O", 0.2584, 0.4938, 0.238], ["O", 0.2006, 0.961, 0.7742], ["Al", 0.5182, 0.3814, 0.8384], ["O", 0.4209, 0.9, 0.7394], ["Sn", 0.9436, 0.4381, 0.9044], ["Al", 0.8405, 0.1084, 0.707], ["O", 0.897, 0.012, 0.17], ["O", 0.2183, 0.1724, 0.9122], ["O", 0.2096, 0.6583, 0.4097], ["Sn", 0.4117, 0.2138, 0.4353], ["O", 0.8368, 0.7794, 0.5295], ["O", 0.4445, 0.2655, 0.8908], ["O", 0.0076, 0.413, 0.755], ["O", 0.7571, 0.9576, 0.3437], ["Sn", 0.4004, 0.8588, 0.9066]]}, "run_times": ["r²SCAN and HSE06 on the channel in our DFT code, 2 runs (3 to 12 atoms): 24 to 45 s each on 16 vCPUs (AMD EPYC, Intel Xeon).", "melt, quench and vibrations of the glass with PET-MAD, 6 runs (121 atoms): 2,527 to 3,013 s each on 4 vCPUs (AMD EPYC).", "r²SCAN relaxation of the glass in our DFT code, 6 runs (121 atoms): 102 to 208 s each on 16 vCPUs (AMD EPYC, Intel Xeon).", "levels of the glass in our DFT code, once with HSE06 and twice with dielectric-dependent PBE0, 6 runs (121 atoms): 276 to 430 s each on 16 vCPUs (AMD EPYC, Intel Xeon).", "melt and quench of the film with PET-MAD, 16 runs (144 atoms): 839 to 2,381 s each on 4 vCPUs (AMD EPYC, Intel Xeon).", "relaxation of the sheet on the film with PET-MAD and D3, 16 runs (180 atoms): 289 to 838 s each on 4 vCPUs (AMD EPYC, Intel Xeon).", "r²SCAN+rVV10 relaxation of the stack in our DFT code, 16 runs (180 atoms): 81 to 252 s each on 16 vCPUs (AMD EPYC, Intel Xeon)."]}